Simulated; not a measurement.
{"formula": "BaB2S4", "space_group": "Cc", "property": "refractive index and optical absorption", "method": {"name": "r²SCAN by independent particles, moved to HSE06's gap, without excitons, local fields, phonons or spin–orbit coupling", "program": "dft", "known_error": "In our tests on 54 crystals with direct gaps over 1.2 eV, it missed the refractive index measured below the gap by 3% on average, while Abbe numbers were about a quarter too high, and absorption near the edge was often only half the measured."}, "notes": ["The onsets share the error of HSE06's gap. In our tests on 150 semiconductors to which it gave 1 to 4 eV, HSE06 missed the measured gap by 0.3 eV on average, and was up to about 1 eV too narrow in ionic ones.", "Coordinates of k are in the reciprocal axes of the conventional cell.", "The remaining notes are on the crystal's structure and ground state.", "The gap in r²SCAN is typically 20 to 30% too narrow, by our tests."], "values": {"refractive_index_at_long_wavelengths": 2.17, "electronic_permittivity": 4.71, "refractive_index_at_589_nm": 2.25, "refractive_index_at_589_nm_by_polarisation": {"at 47° from a": 2.18, "along b": 2.27, "at 27° from c": 2.3}, "birefringence_at_long_wavelengths": 0.11, "birefringence_at_589_nm": 0.12, "abbe_number": 20, "onset_of_direct_absorption_at_1_per_μm_eV": 3.83, "onset_above_band_gap_eV": 0.14, "onset_of_direct_absorption_at_10_per_μm_eV": 4.27, "direct_absorption_at_589_nm_per_μm": 0, "efficiency_of_an_ideal_solar_cell_0.5_μm_thick_by_direct_absorption_percent": 0.2}, "structure": {"cell": {"a": 6.742, "b": 15.815, "c": 6.06, "beta": 110.28}, "sites": [["Ba", "4a", 0, 0.154, 0], ["B", "4a", 0.0717, 0.481, 0.9011], ["B", "4a", 0.3121, 0.1331, 0.5867], ["S", "4a", 0.1201, 0.2154, 0.537], ["S", "4a", 0.2487, 0.4876, 0.7144], ["S", "4a", 0.3169, 0.0498, 0.7939], ["S", "4a", 0.4776, 0.1351, 0.4041]], "relaxed_in": "r²SCAN", "starting_structure": "a measured one from the Crystallography Open Database"}, "ground_state": {"method": "r²SCAN", "program": "dft", "energy_above_hull_meV_per_atom": 0, "magnetic_order": "none"}, "notes_on_the_results": {"notes": ["Every transition is moved up by 0.65 eV, which makes the least direct gap 3.78 eV, as in HSE06. The band gap in HSE06 is 3.68 eV, and without phonons nothing is absorbed between the two.", "The transition across r²SCAN's least direct gap, at a point near k = (0.43, 0, −0.51), is weak: its Kane energy 2|p|²/m is 0.30 eV, as a mean over polarisations. The first transition at that point whose mean Kane energy is 1 eV or more lies 1.34 eV higher.", "Some polarisation reaches 1 per μm at 3.78 eV, and at 3.99 eV all of them do, a spread of 0.20 eV.", "Up to 11 eV, the mean ε₂, smoothed, has a peak of 7.4 at 8.3 eV."]}, "run_times": {"this_property": ["HSE06 single point with band energies (14 atoms, 20 k-points, bands at 3 k-points): 60 s on 16 vCPUs (Intel Xeon).", "r²SCAN single point with independent-particle optics, 2 runs (14 atoms, 60 k-points): 37 s (1 k-point for the optics, 37 empty bands) and 3.7 min (68 empty bands) on 4 vCPUs.", "Together these used 33 vCPU-minutes."]}}